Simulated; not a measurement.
{"material": "amorphous SiO₂/largely crystalline HfO₂ with an oxide layer of 75% Ti and 25% Y", "family": "dipole layers between amorphous silica and largely crystalline hafnia", "design": {"dopant": "Ti", "codopant": "Y", "share": 25}, "added_cations_1e14_per_cm2": {"Ti": 5.44, "Y": 1.81}, "method": "Learned potentials made this structure. NEP89 quenched the two films, and PET-MAD relaxed them, and then, with every mass set to 25 u, melted the middle of the stack at 5000 K, held it at 3200 K for 4.5 ps, cooled it to 1400 K in 9 ps and then to 100 K, and relaxed it. r²SCAN at 500 eV (PAW, Γ point, dipole correction) then relaxed it for up to 12 steps, towards 0.12 eV/Å. Atoms tagged 0 stayed where the potentials put them, and those tagged 2 moved as one body. The undoped stacks' and crystalline oxides' values were calculated beforehand in the DFT code, with the same PAW files. A threshold shift is the vacuum step of a blank, which is the same stack with a layer of HfO₂, less this stack's.", "check_against_measurements": "This method missed its check: for six elements, differences between mean shifts were 0.32 V off, where 0.25 was allowed and predicting no change gives 0.44. That supports a large change's direction, and not its size. The other quantities are unchecked. Measured with Ti alone, in other stacks: about +0.25 V for 1 nm of its oxide (Maeng et al., Applied Physics Letters 96, 082905, 2010). Measured with Y alone, in other stacks: −0.14 V for 0.1 nm of its oxide, and −0.22 V for 0.7 nm (Zheng et al., IEEE Transactions on Electron Devices, 2022).", "limits": "There is no silicon channel, gate metal or fixed charge, and the layer was put at the interface by hand. The potentials have no explicit long-range electrostatics. PET-MAD's energies favour large dipoles more than r²SCAN's do, so it probably exaggerates differences between layers. The slab's free faces can set its gap. The melt's height is fixed by an assumed volume for each oxide, which the added thickness mostly repeats.", "note": "This is one small glass. Its step scatters from glass to glass by 0.6 to 1.2 V, depending on the layer, so only the mean of many is a prediction. A state's shares are as the DFT code divides it among the atoms, and another division would give other shares.", "zero_of_the_shifts": "The blank only adds HfO₂ to HfO₂, which should shift nothing, yet its vacuum step lies 0.26 ± 0.05 V from that of the stack with no layer, for an unknown cause. So the zero of these shifts is unsure by about that much, and those from the blank were mostly more negative than the measured ones. This layer's mean shift is negative from the blank and positive from the stack with no layer, so the calculation doesn't show which way it moves a threshold.", "threshold_shift_of_all_cells_V": {"mean": -0.105, "standard_error": 0.063, "cells": 127, "mean_from_the_stack_with_no_layer": 0.158}, "r2SCAN": {"vacuum_step_hafnia_less_silica_eV": -1.462, "slab_gap_eV": 3.651, "highest_filled_state_shares": {"Si": 0.01, "O": 0.96, "Hf": 0.01, "Ti": 0.01, "Y": 0.01}, "lowest_empty_state_shares": {"Si": 0.01, "O": 0.21, "Hf": 0.03, "Ti": 0.75, "Y": 0.0}, "threshold_shift_V": -0.066, "largest_force_left_eV_per_angstrom": 0.063, "dopants": {"Ti": {"effective_coordination_number": 4.11, "oxygen_bond_angstrom": 1.844, "share_of_its_oxygens_on_Si": 0.29, "share_of_its_oxygens_on_Hf": 0.48}, "Y": {"effective_coordination_number": 5.41, "oxygen_bond_angstrom": 2.277, "share_of_its_oxygens_on_Si": 0.23, "share_of_its_oxygens_on_Hf": 0.46}}, "Si_O_Si_bridges": 44, "oxygens_on_one_Si": 8, "O_O_bonds": 0}, "structure_from_the_learned_potentials": {"cell_angstrom": [10.5, 10.5, 29.0], "elements": "Si O O O O O O O O O Si O Si O O Si Si Si O O O O Si O O O O O Si O O Si O O O Si Si O O O O O O O O Si O Si O O Si Si Si O Si Si Si Si O O Si O O Si O O O Si O O Si O O O Hf Hf Hf O O Hf Hf O O O O Hf O O O Hf O O Hf O O O Hf O O Hf Hf Hf O Hf O O O O Hf O Hf O O O Hf Hf O O O O Hf O Hf O Hf O O O O Hf O O O O O O O Hf O O O O Hf Hf O O O O O O Ti O Y Ti Y O O Ti O O Ti O Ti O O Ti O", "tags": "10111111100010110000100100100100111111000100100010111111100011001100011121121111111122221112121212122121122122222111212221212212122211211121122211111111111111111111111", "positions_angstrom": [[7.586, 5.391, 13.912], [1.604, 3.578, 8.577], [8.92, 1.653, 9.624], [0.298, 3.096, 10.794], [7.583, 5.789, 12.336], [8.098, 9.693, 9.772], [7.02, 0.472, 11.873], [5.258, 4.34, 10.314], [5.485, 9.494, 10.462], [5.848, 6.997, 8.94], [1.526, 3.075, 7.044], [8.261, 9.441, 5.313], [10.081, 0.166, 13.399], [1.726, 1.472, 6.979], [9.825, 6.949, 11.756], [0.433, 8.118, 11.73], [8.939, 3.014, 5.959], [4.393, 4.19, 6.986], [9.164, 0.213, 7.436], [5.529, 4.785, 5.928], [4.673, 1.496, 10.034], [5.599, 0.946, 6.142], [9.341, 0.075, 5.818], [10.423, 9.152, 12.852], [7.541, 5.536, 7.497], [2.897, 3.779, 6.38], [3.738, 2.553, 19.951], [0.413, 10.182, 5.556], [8.28, 0.438, 8.756], [1.88, 7.498, 12.079], [4.138, 5.215, 8.219], [7.196, 8.347, 5.945], [1.603, 5.353, 10.588], [7.458, 8.285, 11.773], [0.788, 0.738, 9.74], [10.213, 1.609, 10.596], [1.446, 9.796, 9.42], [5.144, 2.495, 12.297], [1.435, 9.415, 7.796], [3.192, 10.084, 5.908], [8.231, 4.339, 5.256], [9.84, 1.036, 12.046], [5.116, 2.912, 7.682], [6.744, 0.899, 8.471], [8.236, 6.646, 9.791], [7.1, 5.345, 5.938], [7.702, 2.66, 6.983], [7.386, 6.855, 8.441], [2.922, 9.904, 10.085], [7.171, 6.848, 5.257], [1.608, 3.799, 10.177], [4.847, 5.792, 9.539], [5.876, 1.096, 12.821], [5.814, 2.609, 16.443], [4.406, 10.42, 9.702], [8.264, 6.916, 11.397], [7.004, 9.608, 10.98], [1.708, 10.411, 6.54], [7.702, 8.119, 7.474], [9.097, 1.572, 5.167], [4.529, 2.931, 10.814], [2.102, 5.686, 16.08], [4.488, 10.1, 8.137], [6.295, 1.896, 7.28], [0.558, 8.711, 10.217], [4.831, 10.435, 13.238], [5.653, 8.899, 5.963], [4.717, 10.113, 6.528], [10.487, 3.394, 6.47], [2.94, 3.158, 10.842], [2.666, 6.191, 11.503], [3.862, 6.634, 10.483], [4.71, 5.982, 23.832], [3.708, 5.906, 19.841], [7.91, 7.739, 19.645], [6.148, 9.485, 22.306], [5.234, 2.476, 18.467], [1.12, 4.224, 18.257], [5.874, 9.466, 16.253], [0.066, 9.461, 18.385], [2.688, 7.769, 19.739], [2.883, 8.509, 14.66], [6.471, 2.432, 20.176], [1.183, 5.986, 20.177], [2.268, 5.984, 23.781], [0.898, 2.484, 22.3], [9.96, 9.484, 23.832], [5.034, 0.735, 22.015], [9.776, 5.401, 16.678], [0.088, 6.181, 18.345], [9.272, 0.582, 17.98], [10.283, 7.734, 22.018], [5.217, 9.543, 18.438], [5.035, 7.733, 22.019], [5.24, 6.151, 16.376], [10.284, 4.235, 22.016], [2.648, 0.765, 19.733], [2.268, 2.484, 23.774], [6.386, 4.288, 18.357], [8.814, 4.232, 23.409], [6.151, 2.484, 22.311], [2.505, 4.205, 19.756], [9.96, 5.983, 23.832], [0.036, 2.3, 18.163], [9.0, 9.504, 19.951], [5.034, 4.232, 22.018], [2.31, 0.731, 21.819], [8.778, 4.327, 14.197], [0.899, 5.984, 22.306], [2.268, 9.487, 23.779], [3.562, 4.231, 23.407], [7.519, 2.486, 23.788], [7.562, 4.229, 21.825], [9.346, 7.818, 18.164], [7.741, 4.23, 19.789], [5.187, 6.006, 18.439], [7.562, 0.739, 21.825], [6.474, 9.431, 20.06], [7.561, 7.733, 21.824], [4.709, 9.483, 23.83], [3.562, 0.732, 23.404], [1.156, 2.459, 20.126], [6.148, 5.982, 22.308], [8.99, 2.627, 19.539], [3.563, 7.732, 23.408], [7.519, 9.487, 23.779], [1.233, 9.505, 20.132], [2.312, 4.235, 21.82], [3.764, 9.528, 19.982], [8.813, 7.733, 23.408], [9.962, 2.482, 23.829], [10.283, 0.733, 22.014], [3.388, 0.217, 15.686], [1.338, 0.786, 18.186], [4.709, 2.481, 23.833], [6.461, 6.09, 20.166], [0.544, 9.461, 16.408], [7.961, 0.731, 19.695], [7.519, 5.985, 23.781], [6.14, 4.677, 14.219], [1.381, 7.73, 18.241], [2.311, 7.733, 21.824], [0.899, 9.484, 22.304], [8.814, 0.733, 23.409], [7.699, 6.658, 14.953], [6.445, 1.676, 14.226], [1.007, 0.578, 14.076], [8.895, 0.272, 14.472], [6.647, 0.775, 18.181], [4.123, 0.759, 18.23], [1.782, 9.946, 15.264], [3.763, 4.1, 17.934], [7.655, 0.999, 16.081], [4.49, 9.537, 14.798], [3.68, 6.303, 14.618], [3.292, 5.442, 12.753], [8.983, 5.801, 19.592], [6.389, 7.49, 15.916], [8.86, 2.801, 16.743], [4.132, 7.82, 18.225], [9.752, 3.959, 15.704], [3.628, 3.71, 15.118], [5.343, 3.168, 14.827], [0.859, 2.996, 16.141], [6.655, 7.622, 18.008], [2.408, 4.059, 16.51], [5.337, 7.817, 14.442]]}, "structure_after_r2SCAN": {"cell_angstrom": [10.5, 10.5, 29.0], "elements": "Si O O O O O O O O O Si O Si O O Si Si Si O O O O Si O O O O O Si O O Si O O O Si Si O O O O O O O O Si O Si O O Si Si Si O Si Si Si Si O O Si O O Si O O O Si O O Si O O O Hf Hf Hf O O Hf Hf O O O O Hf O O O Hf O O Hf O O O Hf O O Hf Hf Hf O Hf O O O O Hf O Hf O O O Hf Hf O O O O Hf O Hf O Hf O O O O Hf O O O O O O O Hf O O O O Hf Hf O O O O O O Ti O Y Ti Y O O Ti O O Ti O Ti O O Ti O", "tags": "10111111100010110000100100100100111111000100100010111111100011001100011121121111111122221112121212122121122122222111212221212212122211211121122211111111111111111111111", "positions_angstrom": [[7.845, 5.443, 13.874], [1.604, 3.578, 8.577], [8.934, 1.647, 9.625], [0.324, 3.112, 10.783], [7.699, 5.784, 12.297], [8.117, 9.674, 9.743], [7.11, 0.496, 11.817], [5.3, 4.336, 10.283], [5.511, 9.5, 10.462], [5.848, 6.997, 8.94], [1.526, 3.075, 7.044], [8.261, 9.441, 5.313], [10.279, 0.206, 13.366], [1.726, 1.472, 6.979], [9.879, 6.999, 11.749], [0.5, 8.149, 11.727], [8.939, 3.014, 5.959], [4.393, 4.19, 6.986], [9.164, 0.213, 7.436], [5.529, 4.785, 5.928], [4.681, 1.49, 10.03], [5.599, 0.946, 6.142], [9.341, 0.075, 5.818], [10.556, 9.17, 12.882], [7.541, 5.536, 7.497], [2.897, 3.779, 6.38], [4.174, 2.678, 19.937], [0.413, 10.182, 5.556], [8.28, 0.438, 8.756], [1.942, 7.524, 12.06], [4.138, 5.215, 8.219], [7.196, 8.347, 5.945], [1.644, 5.354, 10.622], [7.495, 8.293, 11.762], [0.828, 0.776, 9.682], [10.254, 1.623, 10.557], [1.465, 9.816, 9.408], [5.249, 2.53, 12.253], [1.435, 9.415, 7.796], [3.192, 10.084, 5.908], [8.231, 4.339, 5.256], [9.946, 1.024, 12.008], [5.116, 2.912, 7.682], [6.744, 0.899, 8.471], [8.269, 6.666, 9.77], [7.1, 5.345, 5.938], [7.702, 2.66, 6.983], [7.386, 6.855, 8.441], [2.936, 9.901, 10.088], [7.171, 6.848, 5.257], [1.64, 3.809, 10.176], [4.864, 5.784, 9.53], [5.992, 1.148, 12.774], [6.144, 2.702, 16.414], [4.42, 10.414, 9.704], [8.326, 6.946, 11.369], [7.038, 9.61, 10.96], [1.708, 10.411, 6.54], [7.702, 8.119, 7.474], [9.097, 1.572, 5.167], [4.571, 2.936, 10.792], [2.431, 5.821, 16.103], [4.488, 10.1, 8.137], [6.295, 1.896, 7.28], [0.57, 8.752, 10.221], [4.949, 10.488, 13.186], [5.653, 8.899, 5.963], [4.717, 10.113, 6.528], [10.487, 3.394, 6.47], [2.982, 3.176, 10.836], [2.713, 6.2, 11.524], [3.897, 6.621, 10.489], [5.183, 6.11, 23.79], [4.146, 6.021, 19.802], [8.332, 7.858, 19.588], [6.622, 9.613, 22.264], [5.629, 2.601, 18.455], [1.507, 4.333, 18.238], [6.171, 9.582, 16.207], [0.472, 9.577, 18.36], [3.106, 7.888, 19.688], [3.168, 8.582, 14.636], [6.91, 2.561, 20.135], [1.623, 6.115, 20.121], [2.742, 6.112, 23.739], [1.372, 2.612, 22.258], [10.434, 9.612, 23.79], [5.507, 0.863, 21.972], [10.086, 5.454, 16.692], [0.502, 6.29, 18.286], [9.67, 0.699, 17.965], [10.756, 7.862, 21.976], [5.617, 9.67, 18.412], [5.508, 7.861, 21.977], [5.581, 6.265, 16.345], [10.758, 4.363, 21.974], [3.061, 0.892, 19.683], [2.742, 2.612, 23.732], [6.783, 4.406, 18.313], [9.288, 4.36, 23.367], [6.625, 2.612, 22.269], [2.927, 4.326, 19.713], [10.434, 6.111, 23.79], [0.424, 2.41, 18.106], [9.432, 9.618, 19.915], [5.508, 4.361, 21.976], [2.783, 0.86, 21.777], [9.075, 4.423, 14.142], [1.373, 6.113, 22.264], [2.742, 9.616, 23.737], [4.036, 4.359, 23.364], [7.993, 2.614, 23.746], [8.036, 4.357, 21.783], [9.76, 7.929, 18.12], [8.158, 4.358, 19.738], [5.613, 6.14, 18.407], [8.035, 0.867, 21.783], [6.914, 9.554, 20.014], [8.034, 7.862, 21.782], [5.183, 9.611, 23.788], [4.036, 0.86, 23.362], [1.595, 2.578, 20.084], [6.622, 6.11, 22.266], [9.405, 2.769, 19.475], [4.037, 7.86, 23.366], [7.992, 9.615, 23.737], [1.672, 9.63, 20.094], [2.786, 4.363, 21.778], [4.194, 9.657, 19.942], [9.287, 7.861, 23.366], [10.436, 2.61, 23.787], [10.756, 0.861, 21.972], [3.639, 0.306, 15.652], [1.732, 0.908, 18.146], [5.183, 2.609, 23.791], [6.904, 6.217, 20.121], [0.859, 9.575, 16.361], [8.381, 0.848, 19.645], [7.993, 6.113, 23.739], [6.42, 4.716, 14.235], [1.792, 7.856, 18.193], [2.785, 7.861, 21.782], [1.372, 9.612, 22.262], [9.288, 0.861, 23.367], [7.984, 6.742, 14.863], [6.608, 1.698, 14.175], [1.235, 0.638, 13.967], [9.132, 0.344, 14.469], [7.036, 0.89, 18.15], [4.517, 0.889, 18.183], [2.05, 10.032, 15.171], [4.129, 4.197, 17.898], [7.923, 1.097, 16.03], [4.756, 9.624, 14.786], [3.972, 6.394, 14.586], [3.354, 5.497, 12.793], [9.415, 5.915, 19.546], [6.704, 7.6, 15.852], [9.183, 2.865, 16.667], [4.539, 7.944, 18.194], [10.053, 4.049, 15.66], [3.914, 3.831, 15.102], [5.6, 3.227, 14.82], [1.185, 3.12, 16.118], [7.06, 7.742, 17.948], [2.732, 4.183, 16.508], [5.622, 7.912, 14.402]]}, "run_times": ["melt and quench of 2 cells with the learned potential PET-MAD, 64 runs (167 atoms): 3,027 to 7,310 s each on 4 vCPUs (AMD EPYC, Intel Xeon).", "r²SCAN relaxation, 128 runs (167 atoms): 113 to 884 s each on 16 vCPUs (AMD EPYC, Intel Xeon).", "HSE06 single point, 4 runs (167 atoms): 478 to 940 s each on 16 vCPUs (AMD EPYC, Intel Xeon)."]}